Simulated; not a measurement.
{"formula": "Ni3Sb4O6F6", "space_group": "I-43m", "property": "magnetic ordering temperature, exchange couplings and magnons", "method": {"name": "r²SCAN linear response, with a classical Monte Carlo", "program": "The DFT code and UppASD 6.0.2", "known_error": "On insulators it came within a fifth of the measured ordering temperature for 10 of 16 in our first test, but within a quarter for only 3 of 11 in a second, where it gave 0.5 to 5 times the measured one."}, "notes": ["The spins are turned slightly, with all the electrons free to relax, and the energy is mapped on E = −Σ J e·e over pairs of unit vectors, so a positive J favours parallel spins.", "The magnons are from linear spin-wave theory without anisotropy.", "The response is on a k-mesh of 32 points, with 392 empty bands and a smearing of 0.05 eV.", "The response leaves out the U with which the crystal was relaxed.", "The Curie–Weiss temperature is much rougher than an ordering temperature, and can have the wrong sign where couplings compete.", "A coupling's neighbours are the number of such pairs that an atom of its first site has, on average.", "With the same couplings, quantum spins S would have mean-field and Curie–Weiss temperatures (S + 1)/S times as large as these classical ones.", "For Cr, Mn, Fe and Ni, r²SCAN's couplings are about 1.1 to 1.7 times too strong (judging by Alaei et al., arXiv:2504.15764). Classical spins order too low, which partly hides that in the temperature.", "The values leave out spin–orbit coupling.", "The remaining notes are on the crystal's structure and ground state.", "In our tests on oxides of divalent Mn or Ni, the gap in r²SCAN with a U was mostly too narrow, by up to 1.8 eV.", "r²SCAN+U can choose the wrong magnetic order, or give one to a crystal that really has none."], "values": {"neel_temperature_K": 167, "mean_field_temperature_K": 270, "curie_weiss_temperature_K": -297, "model_keeps_the_order": true, "magnon_bandwidth_meV": 74, "fastest_magnon_speed_km_per_s": 26, "mean_spins_with_what_they_induce_μB": {"Ni": 1.93}, "chief_couplings": [{"pair": "Ni–Ni", "distance_Å": 4.05, "neighbours": 4, "spins": "opposed", "J_meV": -18.3}, {"pair": "Ni–Ni", "distance_Å": 5.73, "neighbours": 8, "spins": "parallel", "J_meV": -0.6}, {"pair": "Ni–Ni", "distance_Å": 8.1, "neighbours": 4, "spins": "parallel", "J_meV": 0.33}, {"pair": "Ni–Ni", "distance_Å": 8.1, "neighbours": 2, "spins": "parallel", "J_meV": -0.01}]}, "structure": {"cell": {"a": 8.103}, "sites": [["Ni", "6b", 0, 0.5, 0.5], ["Sb", "8c", 0.1622, 0.1622, 0.1622], ["O", "12e", 0.251, 0, 0], ["F", "12d", 0.25, 0.5, 0]], "relaxed_in": "r²SCAN+U (U = 2.4 eV on Ni)", "starting_structure": "a measured one from the Crystallography Open Database"}, "ground_state": {"method": "r²SCAN+U", "program": "dft", "energy_above_hull_meV_per_atom": 0, "magnetic_order": "antiferromagnetic"}, "notes_on_the_results": {"notes": ["In this calculation it is an insulator.", "All of one atom's couplings add up to: Ni +69.7 meV. In such a sum each counts as positive where it favours this order. The model fades them out between 7 and 14 Å, and each sum is of the faded ones, though the chief couplings are given whole. In the model, parallel spins lie 73 meV per spin above this order, with the structure held.", "In the model this order is stable against every small turn, so no spiral, canting or other order lies lower."]}, "run_times": {"this_property": ["r²SCAN single point (38 atoms, 32 k-points, spin-polarised, light settings): 20 s on 4 vCPUs (AMD EPYC).", "r²SCAN single point with exchange couplings (38 atoms, 32 k-points, spin-polarised): 5.4 min on 16 vCPUs (AMD EPYC).", "UppASD, classical Heisenberg Monte Carlo temperature scan with the model's ground state and spin waves (6 spins and 390 couplings per cell, supercells of some thousands of spins): 30 s on 16 vCPUs (AMD EPYC).", "Together these used 95 vCPU-minutes."]}}